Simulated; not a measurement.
{"formula": "Mg4RhPt", "space_group": "C2/m", "property": "Bader charges", "method": {"name": "r²SCAN, with Bader's analysis of the density", "program": "our DFT code", "known_error": "In our tests on over 100 crystals, our DFT code's and VASP's mean charges of an element differed by 0.01 e in the median, and by about 0.3 e at most, in perchlorates, where our DFT code's match a calculation with all the electrons."}, "notes": ["A Bader charge is not an oxidation state: in a salt it's usually smaller, and in an alloy it also counts how the atoms share the space.", "Our own script averages the atoms' charges, and gives any maximum of the density on a bond between two like atoms of a non-metal or metalloid to those atoms.", "Electrons between the atoms, as in an electride, count as an atom's unless the density has a maximum there.", "The values leave out spin–orbit coupling."], "values": {"mean_charges_e": {"Mg": 1.48, "Rh": -2.94, "Pt": -2.98}, "mean_basin_volumes_Å3": {"Mg": 6.8, "Rh": 37.6, "Pt": 38.2}}, "structure": {"cell": {"a": 10.702, "b": 3.232, "c": 6.24, "beta": 106.96}, "sites": [["Mg", "4i", 0.3556, 0, 0.1749], ["Mg", "4i", 0.3565, 0, 0.6812], ["Rh", "2a", 0, 0, 0], ["Pt", "2c", 0, 0, 0.5]], "relaxed_in": "r²SCAN", "starting_structure": "a calculated one from the Alexandria database"}, "ground_state": {"method": "r²SCAN", "program": "our DFT code", "energy_above_hull_meV_per_atom": 34, "magnetic_order": "none"}, "run_times": {"this_property": ["Our DFT code, r²SCAN single point with Bader charges (6 atoms, 972 k-points): 30 s on 4 vCPUs (AMD EPYC)."]}}